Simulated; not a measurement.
{"series": "A molecule breaks one of a surface atom's bonds (the etchant: I₂; the proton's relay: none; the surface: Ge(111), with one H on each top Ge atom; the site: 1; the atom's end groups at first: I; the kind of bond: one to the solid; the earlier steps' gas: HI)", "what_changes": "the number of earlier steps on that atom", "about": "These values are gathered from the members' own records, and the series may have further members that aren't given here. A pair of members is compared in the methods that have both. The methods disagree on it if two put it in opposite orders, each by more than any stated margin, and it's otherwise too close to tell if one is within that margin. Signs are counted likewise. A percentage is null where the mean size is within the margin. Agreement between methods doesn't show that they're right.", "quantities": [{"quantity": "the adsorption energy, in eV", "methods_and_checks": [{"for": ["0, (*Ge)₃GeI, bond to *Ge (a back bond)", "1, (*Ge)₂GeI₂, bond to *Ge (a back bond)"], "about": "Plane-wave PAW DFT on slabs in the DFT code, with no zero-point terms. A learned potential proposed the structures, r²SCAN+rVV10 converged them, and any other method is a single point on those. Where 17 saddles from the same search were set against experiments, mostly for small molecules on silicon and metals, r²SCAN+rVV10's energy from the gas was off by 0.38 eV on average (70% of their mean size), and too low in 16. Against seven measured activation energies of eliminations from silanes, halodisilanes and germanes in the gas, r²SCAN+rVV10 with zero-point terms was off by 0.18 eV on average (8%), and missed our mark on the changes between like reactions (0.28 eV off, or about 100% of their mean size). On those molecules ωB97M-V (7%) and CCSD(T) (5%) met our marks. The highest step of one atom's removal didn't predict the measured activation energies of eight whole etches of Si and SiO₂, and missed our mark. Three of those, all by halogens or their atoms, had a stage for which no path to a stable product was found, and the other five were off by 0.8 eV on average (about 80%). RPBE has no dispersion term, so can put a state that dispersion binds, as it does a large adsorbed molecule, far too high. The methods' agreement is therefore also counted without it. A value “on a cluster” is a hybrid's on the slab, corrected to the named method on a cluster that is cut from it, and so isn't independent of that hybrid's."}, {"for": ["2, (*Ge)GeI₃, bond to *Ge (a back bond)"], "about": "Plane-wave PAW DFT on slabs in the DFT code, with no zero-point terms. A learned potential proposed the structures, r²SCAN+rVV10 converged them, and any other method is a single point on those. Where 17 saddles from the same search were set against experiments, mostly for small molecules on silicon and metals, r²SCAN+rVV10's energy from the gas was off by 0.38 eV on average (70% of their mean size), and too low in 16. Against seven measured activation energies of eliminations from silanes, halodisilanes and germanes in the gas, r²SCAN+rVV10 with zero-point terms was off by 0.18 eV on average (8%), and missed our mark on the changes between like reactions (0.28 eV off, or about 100% of their mean size). On those molecules ωB97M-V (7%) and CCSD(T) (5%) met our marks. The highest step of one atom's removal didn't predict the measured activation energies of eight whole etches of Si and SiO₂, and missed our mark. Three of those, all by halogens or their atoms, had a stage for which no path to a stable product was found, and the other five were off by 0.8 eV on average (about 80%). RPBE has no dispersion term, so can put a state that dispersion binds, as it does a large adsorbed molecule, far too high. The methods' agreement is therefore also counted without it."}], "members": [{"member": "0, (*Ge)₃GeI, bond to *Ge (a back bond)", "note": "Its own record lists a doubt. In its product one of the etchant's halogens bridges two atoms.", "r²SCAN+rVV10": -0.43, "HSE06-D3(BJ)": -0.58, "rev-vdW-DF2": -0.44, "RPBE": 0.04, "ωB97M-V on a cluster": -0.36}, {"member": "1, (*Ge)₂GeI₂, bond to *Ge (a back bond)", "note": "Its own record lists a doubt. In its product one of the etchant's halogens bridges two atoms.", "r²SCAN+rVV10": -0.63, "HSE06-D3(BJ)": -0.78, "rev-vdW-DF2": -0.62, "RPBE": 0.0, "ωB97M-V on a cluster": -0.57}, {"member": "2, (*Ge)GeI₃, bond to *Ge (a back bond)", "note": "Its own record lists a doubt. A search for the etchant's first reaction there has a record of its own. Earlier steps left its group in a pit, and the value includes the relief of any strain there.", "r²SCAN+rVV10": -0.66, "HSE06-D3(BJ)": -0.83, "rev-vdW-DF2": -0.7, "RPBE": 0.02}], "agreement": {"margin": 0.03, "all methods but RPBE and ωB97M-V on a cluster": {"on_each_member's_sign": {"agree": 3, "disagree": 0}, "on_each_pair's_order": {"agree": 2, "disagree": 0, "too_close_to_tell": 1}}, "all methods": {"on_each_member's_sign": {"agree": 0, "disagree": 1, "too_close_to_tell": 2}, "on_each_pair's_order": {"agree": 1, "disagree": 0, "too_close_to_tell": 2}}, "HSE06-D3(BJ) against r²SCAN+rVV10": {"on_each_member's_sign": {"agree": 3, "disagree": 0}, "on_each_pair's_order": {"agree": 2, "disagree": 0, "too_close_to_tell": 1}, "mean_difference": -0.157, "mean_absolute_difference_as_percent_of_the_mean_size": 27.3, "mean_absolute_difference_in_changes_between_members_as_percent_of_their_mean_size": 8.7}, "rev-vdW-DF2 against r²SCAN+rVV10": {"on_each_member's_sign": {"agree": 3, "disagree": 0}, "on_each_pair's_order": {"agree": 2, "disagree": 0, "too_close_to_tell": 1}, "mean_difference": -0.0133, "mean_absolute_difference_as_percent_of_the_mean_size": 3.5, "mean_absolute_difference_in_changes_between_members_as_percent_of_their_mean_size": 21.7}, "RPBE against r²SCAN+rVV10": {"on_each_member's_sign": {"agree": 0, "disagree": 1, "too_close_to_tell": 2}, "on_each_pair's_order": {"agree": 1, "disagree": 0, "too_close_to_tell": 2}, "mean_difference": 0.593, "mean_absolute_difference_as_percent_of_the_mean_size": 103.5, "mean_absolute_difference_in_changes_between_members_as_percent_of_their_mean_size": 91.3}, "ωB97M-V on a cluster against r²SCAN+rVV10": {"on_each_member's_sign": {"agree": 2, "disagree": 0}, "on_each_pair's_order": {"agree": 1, "disagree": 0}, "mean_difference": 0.065, "mean_absolute_difference_as_percent_of_the_mean_size": 12.3, "mean_absolute_difference_in_changes_between_members_as_percent_of_their_mean_size": 5.0}}}]}